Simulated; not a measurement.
{"formula": "RbCdP", "space_group": "P-6m2", "property": "spin–orbit splittings at the band edges", "method": {"name": "r²SCAN with spin–orbit coupling", "program": "dft", "known_error": "In our tests on 11 semiconductors with no atom heavier than tellurium, r²SCAN's split-off energies were typically 5% under the measured ones (in Carrier and Wei, arXiv:cond-mat/0403409), while its gaps are usually too narrow, and its spin splittings have had only one test against measurement (Sakano et al., arXiv:1205.3005)."}, "notes": ["The bands, and so the gap, were made self-consistent with spin–orbit coupling, with no atom moved."], "caution": "The crystal's structure or ground state is in some doubt; see the notes after the results.", "structure": {"cell": {"a": 4.389, "c": 5.318}, "sites": [["Rb", "1a", 0, 0, 0], ["Cd", "1d", "1/3", "2/3", 0.5], ["P", "1f", "2/3", "1/3", 0.5]], "relaxed_in": "r²SCAN+rVV10", "starting_structure": "a calculated one from the Alexandria database"}, "values": {"r²SCAN_gap_without_the_coupling_eV": 0.57, "r²SCAN_gap_with_the_coupling_eV": 0.56, "valence_top_at": "A", "conduction_bottom_at": "Γ", "valence_spin_splitting_meV": 0, "valence_spin_splitting_coefficient_α_eV_Å": "under 0.05", "conduction_spin_splitting_meV": 0, "conduction_spin_splitting_coefficient_α_eV_Å": "under 0.05"}, "ground_state": {"method": "r²SCAN+rVV10", "program": "dft", "energy_above_hull_meV_per_atom": 22, "magnetic_order": "none"}, "notes_on_the_results": {"notes": ["Without the coupling, neither edge is a threefold level that lies clear of the other bands, so no split-off energy is given.", "Spins at the valence edge: the band's two branches lie within 1 meV of each other. Near A they have no splitting that is linear in k, or one with a coefficient under 0.05 eV Å. The fit gives about 0.007, which is too small to be resolved here.", "Spins at the conduction edge: the band's two branches lie within 1 meV of each other. Near Γ they have no splitting that is linear in k, or one with a coefficient under 0.05 eV Å.", "The remaining notes are on the crystal's structure and ground state.", "The crystal lies 22 meV per atom above another structure of this formula, one from Alexandria in space group P4/nmm.", "At its size, the gap in r²SCAN+rVV10 is typically 20 to 40% too narrow, by our tests, and can be under half the real one."]}, "run_times": {"this_property": ["r²SCAN single point, 2 runs (3 atoms): 7 s (135 k-points) and 7 s (567 k-points) on 4 vCPUs (Intel Xeon).", "r²SCAN single point with band energies, 2 runs (3 atoms, 294 k-points): 6 s (bands at 6 k-points) and 16 s (bands at 115 k-points) on 4 vCPUs (Intel Xeon).", "r²SCAN+SOC single point with band energies (3 atoms, 180 k-points, with a search for the band edges over many further k-points): 49 s on 4 vCPUs (Intel Xeon).", "Together these used 5.7 vCPU-minutes."]}}